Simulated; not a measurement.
{"formula": "MnTe2", "space_group": "Pa-3", "property": "electric field gradients and quadrupole couplings", "method": {"name": "r²SCAN+rVV10", "program": "dft", "known_error": "In our tests on 74 crystals, none a known magnet or with a U, 83 quadrupole couplings lay typically 10% from the measured ones, but small ones can be far off, and in four salts with nearly degenerate d orbitals Fe's Mössbauer splittings were mostly 1.6 to 3 times too large."}, "notes": ["The gradients are for atoms at rest. Vzz is the tensor's principal value of largest size. A coupling is the size of eQVzz/h, for the isotope's tabulated quadrupole moment Q (Stone, IAEA, INDC(NDS)-0833, 2021).", "Spin–orbit coupling is left out, which can move the gradients at and beside Te. In our tests it moved some heavy elements' by next to nothing, and Bi's in Bi₂Se₃ by over half.", "The gradients are those of the magnetic state, whose order, uneven filling of the orbitals or slight distortion can give a site a gradient or an asymmetry that the structure's symmetry forbids. Where it makes a site's atoms differ, the largest is given. An NQR line leaves out the hyperfine field of that order, which would split it.", "The remaining notes are on the crystal's structure and ground state.", "r²SCAN+rVV10 can give a metal moments that are too large, or that the real one lacks, and can choose the wrong order.", "r²SCAN's large moments on Mn made several metals' volumes over 5% too large in our tests."], "caution": "Some of these results are doubtful; see the notes after them.", "structure": {"cell": {"a": 6.898}, "sites": [["Mn", "4a", 0, 0, 0], ["Te", "8c", 0.3837, 0.3837, 0.3837]], "relaxed_in": "r²SCAN+rVV10", "starting_structure": "a measured one from the Crystallography Open Database"}, "values": {"sites": {"Mn": {"Vzz_1e21_V_per_m2": -0.83, "asymmetry": 0.88, "Vzz_axis": "at 19° to its shortest bond (to Te)", "isotope": "55Mn", "quadrupole_coupling_size_MHz": 6.62, "highest_NQR_line_MHz": 1.78}, "Te": {"Vzz_1e21_V_per_m2": 63.6, "asymmetry": 0.0}}}, "ground_state": {"method": "r²SCAN+rVV10", "program": "dft", "energy_above_hull_meV_per_atom": 0, "magnetic_order": "antiferromagnetic"}, "notes_on_the_results": {"notes": ["By Löwdin's projections, Mn's d orbitals hold 5.41 electrons, and dxy + dx²−y² − (dxz + dyz)/2 − dz² is −0.03, with z along the axis of Vzz. These counts move charge from anions to cations, so they compare only between sites with like neighbours, and to about 0.03 electron. A positive imbalance makes Vzz more positive, but uneven p orbitals, which aren't counted, often outweigh it.", "At Te, a coarser mesh of k-points may change the gradient by up to a quarter, or by 0.04 × 10²¹ V/m² where it is small.", "Where the asymmetry is near 1, Vzz's sign and axis say little.", "The remaining notes are on the crystal's structure and ground state.", "In its magnetic order, a distortion strains the crystal by up to 0.3%, which is averaged out in the structure that is given.", "The ground state's bands, in r²SCAN+rVV10, touch or overlap only slightly, and that functional can close a real gap."]}, "run_times": {"this_property": ["r²SCAN+rVV10 single point with electric field gradients, 2 runs (12 atoms, spin-polarised): 55 s (250 k-points) and 95 s (588 k-points) on 16 vCPUs (AMD EPYC).", "r²SCAN+rVV10 single point (12 atoms, 250 k-points, spin-polarised): 62 s on 16 vCPUs (AMD EPYC).", "Together these used 57 vCPU-minutes."]}}